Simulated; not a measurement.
{"formula": "CsSb(PO4)2", "space_group": "P-3", "property": "point defect", "of": {"defect": "Cs vacancy"}, "method": {"name": "HSE06 supercell at one k-point, with the atoms held where r²SCAN left them after a search in PBEsol, and corrected for its size", "program": "VASP 6.6.1, with our DFT code for the band gap and the permittivities, and pydefect 0.10.1 for the correction", "known_error": "This sort of defect wasn't checked systematically, but donors' levels deeper than 0.1 eV were 0.3 eV from measured ones on average, and anion vacancies' 0.5 eV; it binds localised holes less deeply than our study in r²SCAN, by up to 2 eV in the widest gaps."}, "notes": ["Charges from +3 to −1 were calculated, in a supercell of 48 atoms whose images lie 9.7 Å apart. There, at one mean-value k-point, away from Γ, VASP relaxed 15 defect structures with PBEsol, and then, with r²SCAN, the best at each charge that the defect held. A relaxation stops, often at its first step in the second functional, once it is predicted to gain under 4 meV more in the first or 8 meV in the second, and that gain is counted. One that runs out of steps may have up to 50 meV left. The size correction (after Kumagai and Oba) uses a static permittivity of 6.0 to 6.7 by axis.", "The remaining notes are on the crystal's structure and ground state.", "The gap in r²SCAN is typically 20 to 30% too narrow, by our tests."], "caution": "Some of these results are doubtful; see the notes after them.", "values": {"host_band_gap_eV": 5.24, "stable_charges": [0, -1], "further_charges_may_be_stable": true, "transition_levels": [{"charges": "0/-1", "above_valence_band_eV": 0.81, "below_conduction_band_eV": 4.42}]}, "structure": {"cell": {"a": 4.851, "c": 9.269}, "sites": [["Cs", "1a", 0, 0, 0], ["Sb", "1b", 0, 0, 0.5], ["P", "2d", "1/3", "2/3", 0.3123], ["O", "2d", "1/3", "2/3", 0.1528], ["O", "6g", 0.0551, 0.3498, 0.3745]], "relaxed_in": "r²SCAN", "starting_structure": "a measured one from the Crystallography Open Database"}, "ground_state": {"method": "r²SCAN", "program": "our DFT code", "energy_above_hull_meV_per_atom": 0, "magnetic_order": "none"}, "notes_on_the_results": {"notes": ["VASP then ran HSE06 on two of the defect's structures and on the perfect cell, with the atoms held. Those are the states that were stable in r²SCAN or might become so, and the hybrid hasn't tested any other charge. The valence-band top is the perfect cell's highest level, moved by r²SCAN's step from its k-point to the true top, and the gap of 5.2 eV is HSE06's by our DFT code. These values leave out spin–orbit coupling, which hardly changes the ground state's gap.", "As the Fermi level rises through the gap, the defect's charge goes from 0 to −1. (0/−1) lies 0.81 eV above the valence-band top and 4.42 eV below the conduction-band bottom. No positive state was found to be stable in the gap (but no starting structure put a second hole into the first one's distortion).", "Counting from the valence-band top, the study from r²SCAN's energies, in the same gap, has (0/−1) at 1.77 eV. That study's energy at a charge of 0 isn't plain r²SCAN's, whose self-interaction tends to spread a carrier. The trapped hole's energy is taken from its orbital, as calculated in the same structure without that carrier.", "At a charge of −1, its 12 nearest O (at first 3.14 to 3.81 Å away) move about 0.05 Å outwards. At a charge of 0, with one unpaired electron and 76% of the atoms' spin on one O, its 12 nearest O (at first 3.14 to 3.81 Å away) move by up to 0.2 Å outwards and 0.1 Å inwards.", "At a charge of 0, HSE06 leaves a force of 0.8 eV/Å, net of any in the perfect cell, on an atom, so that state might gain up to some tenths of an eV by relaxing. With self-interaction taken out, the study in r²SCAN traps a hole 1.77 eV from the valence-band top, at a charge of 0. Methods can differ by half an eV or more on such a carrier, even on one structure.", "HSE06 often makes so wide a gap too narrow, by a few tenths of an eV or, in the widest, by over 2 eV, so levels may lie further from one edge or both than is given, and one just inside the true gap may be missed."]}, "run_times": {"this_property": ["Our DFT code, r²SCAN single point (12 atoms, 75 k-points): 6 s on 4 vCPUs (AMD EPYC).", "Our DFT code, HSE06 single point with band energies (12 atoms, 32 k-points, bands at 1 k-point): 22 s on 16 vCPUs (AMD EPYC).", "Our DFT code, r²SCAN single point with band energies (12 atoms, 144 k-points, bands at 4 k-points): 9 s on 4 vCPUs (AMD EPYC).", "Our DFT code, r²SCAN DFPT Γ-point phonons, permittivity and Born charges with their ground state (12 atoms, 75 k-points, further k-points of its own for the field's response): 21 s on 16 vCPUs (AMD EPYC).", "pydefect, finite-size charge corrections, 26 runs: 1 to 3 s each on 4 vCPUs, summing to 57 s.", "Its runs, timed or not, include those on the perfect crystal, and the semilocal search for the defect's structures."]}}